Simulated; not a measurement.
{"what": "The passage of one Ne atom from the gas through graphene with a four-atom hole (one C and its three neighbours).", "series": ["Gases through graphene with a four-atom hole (one C and its three neighbours) (the gas changes)", "Ne through openings in graphene (the opening changes)"], "method": "Plane-wave PAW DFT in VASP 6.6.1, with Gaussian smearing of 0.05 eV, and a correction of the energy for the cell's dipole. Structures, and every value that names no other method, are from r²SCAN+rVV10 on a shifted 2×2 k-mesh, at its own lattice constant. Structures, paths and vibrations are on quicker settings (450 eV, coarser grids and softer datasets), and the values under energies are single points at 500 eV. At each minimum and top the next lower total moment was tried too. So was the next higher, if the free guest and the empty sheet have that much, if moments were opposed, or if the gap for turning a spin was under 1.2 eV. Where a low-lying state had two or more unpaired electrons on separate atoms, one start with those opposed was tried as well. The values of HSE06+D3(BJ), rev-vdW-DF2, RPBE+D3(0) are single points at those structures, from r²SCAN+rVV10's lowest spin state and any of another total within 0.4 eV, and not their own minima or saddles. D3 is added by the library dftd3, with no three-body term. Each value under energies includes the change that r²SCAN+rVV10 gave on a shifted 4×4 k-mesh. The periodic cell is neutral, with one guest, and the sheet free-standing, with no substrate or field. Spin is collinear, with no spin–orbit coupling. Energies are static, with no zero-point or thermal terms, except where they say so.", "search": "The learned potential PET-MAD-S 1.6 proposed the structures. It relaxed the gas from 36 random places and turns within the sheet, each at a fixed height and within 2.7 Å of the defect's middle, and from ten above it. From 1 of the lowest of those in which the gas and the sheet stayed whole, it pulled the gas out to both sides, which gave 1 whole way through. r²SCAN+rVV10 followed the lowest from end to end, by our own optimiser: each image was relaxed across the path, with a spring to its proposed place, and the saddles of any highest humps were then converged with no spring. A saddle's order was tested only in the gas's own vibrations. Minima were relaxed in r²SCAN+rVV10 with every atom free and the cell fixed. No way was tried on which the gas comes out in pieces or changes atoms with the sheet, and reactions weren't searched for, so a lower route or minimum may exist.", "lab_check": "This kind missed four of its five marks against measurements, in r²SCAN+rVV10, one of them only for want of two rates. The barriers out of bilayer silica's cage for Ar, Kr and Xe are 1% under, 11% over and 22% over those that we infer from release temperatures on Ru (Zhong et al., Adv. Funct. Mater. 29, 1806583), so their rise from Ar to Xe is 57% too steep. Ten wells on graphene are 19% deeper in all than values scaled from graphite's, and neon's twice as deep. Three wells' heights are within 4%. Of twelve measured limits on rates through perfect sheets, ten are met, and for two we have no rate. We found no measured barrier for a known vacancy, boundary or hole, so those are unchecked.", "known_errors": "The search can miss a lower path or minimum. Eight random cases were searched again, harder and from another seed: seven gave the same within 2 meV, and one a top 16% higher. In cells 1.8 times as large, three cases on graphene and h-BN had tops and wells within 7%. The other functionals are at the main one's lattice constant, so part of their spread is strain. In graphene and h-BN, RPBE gains about 0.8 eV for each Å by which the sheet's bonds lengthen in all, which can be most of a low barrier, and rev-vdW-DF2 a third of that. On the chalcogenides that turns the relaxations' noise into up to 0.01 eV, or all of helium's well. ", "definitions": "Energies count from the free, relaxed gas and the empty sheet, unless they say otherwise. The path runs from above the sheet to below it. A height is that of the gas's centre of mass over the sheet's middle plane, as that lies about the opening. A well is a minimum in which the gas is whole, and none of its atoms lies within 1.2 times their covalent radii's sum of one of the sheet's. A minimum that fails that test counts as bonded, but for a noble gas's. The energy that is simply called the well's is that of the lowest before the path's first hump, or where the faces are alike, of any deeper one after its last, whose mirror image would come first. One within the opening is any between the first and last humps, and can lie outside the sheet. The contacts are the shortest, and the tightest for the atoms' covalent radii, and needn't be whole shells. An element's widening is the mean move, away from the gas and within the sheet's plane, of its atom that is nearest to the gas and any up to 0.3 Å further.", "empty_sheet": {"cell": "C68", "lattice_constant_A": 2.456, "faces_are_alike": true, "widest_straight_channel_radius_to_the_nuclei_A": 2.25, "buckling_A": 0.0, "cell_moment_muB": {"r²SCAN+rVV10": 1.0, "HSE06+D3(BJ)": 1.0, "rev-vdW-DF2": 0.01, "RPBE+D3(0)": 0.01}, "about_the_moments": "On the finer k-mesh r²SCAN+rVV10 gives the cell 1.22 μB, so these moments come partly from the coarser one.", "about": "It was relaxed from the lowest form that an earlier search, in our DFT code, had found from starts near the plain cut. One whose atoms have hopped to other sites could be lower.", "largest_move_as_the_opening_relaxed_A": 0.43}, "free_gas": {"moment_muB": 0}, "energies": {"top_over_the_free_gas_eV": {"r²SCAN+rVV10": 1.39, "HSE06+D3(BJ)": 1.58, "rev-vdW-DF2": 1.65, "RPBE+D3(0)": 1.97}, "well_over_the_free_gas_eV": {"r²SCAN+rVV10": -0.069, "HSE06+D3(BJ)": -0.024, "rev-vdW-DF2": -0.036, "RPBE+D3(0)": -0.026}, "top_over_the_well_eV": {"r²SCAN+rVV10": 1.46, "HSE06+D3(BJ)": 1.6, "rev-vdW-DF2": 1.69, "RPBE+D3(0)": 2.0}}, "agreement": {"top_over_the_free_gas": "The 4 functionals span 0.58 eV (42% of r²SCAN+rVV10's value), and agree on the sign.", "well_over_the_free_gas": "The 4 functionals span 0.045 eV (65% of r²SCAN+rVV10's value), and agree on the sign."}, "the_gas's_vibrations_per_cm": {"about": "Harmonic, with the sheet held still, and negative where imaginary. Those under about 100 are within the noise.", "at_the_top": [398, 412], "along_the_path": -171}, "what_zero_point_energy_would_add_to_the_top_eV": 0.05, "rates": {"about": "Passages a second through one opening, from the gas at 1 bar, by harmonic transition-state theory with no tunnelling: the prefactor times exp(−top/kT). The prefactor has the ideal gas's free energy, and its vibrations and zero-point energy, free and at the top, with the sheet held still and soft or imaginary modes taken as at least 50 cm⁻¹. It counts one saddle, however many alike there are, and assumes that the opening is empty, so it's rough, by a factor of ten or more. A method whose rate would exceed that at which the gas arrives at the channel is left out.", "at_25_C": {"the_gas's_entropy_J_per_mol_K": 146, "log10_of_arrivals_per_s": 8.7, "log10_of_the_prefactor_per_s": 5.5, "log10_of_the_rate_per_s": {"r²SCAN+rVV10": -18.0, "HSE06+D3(BJ)": -21.2, "rev-vdW-DF2": -22.4, "RPBE+D3(0)": -27.8}, "spread_in_decades": 9.8}, "at_400_C": {"the_gas's_entropy_J_per_mol_K": 163, "log10_of_arrivals_per_s": 8.6, "log10_of_the_prefactor_per_s": 5.8, "log10_of_the_rate_per_s": {"r²SCAN+rVV10": -4.6, "HSE06+D3(BJ)": -6.0, "rev-vdW-DF2": -6.5, "RPBE+D3(0)": -8.9}, "spread_in_decades": 4.3}}, "well_before_the_top": {"height_A": 2.46, "from_the_axis_A": 0.01, "closest_contacts_A": ["Ne to C 3.33", "Ne to C 3.33", "Ne to C 3.34", "Ne to C 3.34", "Ne to C 3.34", "Ne to C 3.34"], "bader_charge_e": -0.01, "largest_move_of_a_sheet_atom_A": 0.0, "cell_moment_muB": {"r²SCAN+rVV10": 1.0, "HSE06+D3(BJ)": 1.0, "rev-vdW-DF2": 0.01, "RPBE+D3(0)": 0.01}}, "top_of_the_path": {"height_A": 0.0, "from_the_axis_A": 0.0, "closest_contacts_A": ["Ne to C 2.30", "Ne to C 2.30", "Ne to C 2.30", "Ne to C 2.30", "Ne to C 2.30", "Ne to C 2.30"], "bader_charge_e": -0.05, "widening_A": {"C": 0.05}, "largest_move_of_a_sheet_atom_A": 0.06, "cell_moment_muB": {"r²SCAN+rVV10": 1.0, "HSE06+D3(BJ)": 2.0, "rev-vdW-DF2": 0.22, "RPBE+D3(0)": 0.72}, "about_the_moments": "On the finer k-mesh r²SCAN+rVV10 gives the cell 1.34 μB, so these moments come partly from the coarser one.", "energy_of_deforming_the_sheet_alone_eV": 0.11}, "path": {"about": "In r²SCAN+rVV10 on the quicker settings and the coarser mesh, with the smearing's entropy. Here energies count from the first image, in which the gas is already near the sheet, at about -0.05 eV from the free gas. The images include the saddles that were climbed. The others are only roughly relaxed, on springs, and can lie a few per cent over those. Of two humps that mirror each other only one was climbed.", "images_height_A": [3.0, 2.45, 1.91, 1.36, 0.82, 0.0, -0.82, -1.36, -1.91, -2.45, -3.0], "images_eV": [0.0, -0.02, 0.03, 0.29, 0.85, 1.48, 0.85, 0.29, 0.03, -0.02, 0.0], "images_cell_moment_muB": [1.0, 1.0, 1.0, 1.0, 1.0, 1.0, 1.0, 1.0, 1.0, 1.0, 1.0], "saddles": [{"height_A": 0.0, "eV": 1.48}]}, "structures": {"about": "Cartesian positions in Å, from r²SCAN+rVV10, of the guest and then of 24 of the sheet's atoms about its way.", "cell": [[14.737, 0.0, 0.0], [-7.368, 12.762, 0.0], [0.0, 0.0, 14.0]], "empty": ["C -0.87 2.08 0.00", "C -2.41 4.20 0.00", "C -1.16 3.49 0.00", "C 1.37 -1.79 0.00", "C 2.45 -2.76 0.00", "C 2.23 -0.29 0.00", "C 3.61 -0.74 0.00", "C 0.87 2.08 0.00", "C 2.08 1.20 0.00", "C 0.00 4.28 0.00", "C 1.16 3.50 0.00", "C 3.71 -2.14 0.00", "C 3.50 2.02 0.00", "C -4.85 -0.02 0.00", "C -3.61 -0.74 0.00", "C -2.44 -4.19 0.00", "C -3.71 -2.14 0.00", "C -2.45 -2.76 0.00", "C -2.24 -0.29 0.00", "C -3.50 2.02 0.00", "C -2.09 1.21 0.00", "C 0.00 -4.04 0.00", "C -1.37 -1.79 0.00", "C 0.00 -2.41 0.00"], "well_before_the_top": ["Ne -0.01 0.00 2.46", "C -0.87 2.08 0.00", "C -2.41 4.20 0.00", "C -1.16 3.49 0.00", "C 1.37 -1.79 0.00", "C 2.45 -2.76 0.00", "C 2.23 -0.29 0.00", "C 3.61 -0.74 0.00", "C 0.87 2.08 0.00", "C 2.08 1.20 0.00", "C 0.00 4.28 0.00", "C 1.16 3.50 0.00", "C 3.71 -2.14 0.00", "C 3.50 2.02 0.00", "C -4.84 -0.02 0.00", "C -3.61 -0.74 0.00", "C -2.44 -4.19 0.00", "C -3.71 -2.14 0.00", "C -2.45 -2.76 0.00", "C -2.24 -0.29 0.00", "C -3.50 2.02 0.00", "C -2.09 1.21 0.00", "C 0.00 -4.04 0.00", "C -1.37 -1.79 0.00", "C 0.00 -2.41 0.00"], "top_of_the_path": ["Ne 0.00 0.00 0.00", "C -0.91 2.12 0.00", "C -2.42 4.22 0.00", "C -1.17 3.51 0.00", "C 1.39 -1.84 0.00", "C 2.46 -2.77 0.00", "C 2.28 -0.28 0.00", "C 3.63 -0.74 0.00", "C 0.91 2.12 0.00", "C 2.13 1.23 0.00", "C 0.00 4.30 0.00", "C 1.17 3.52 0.00", "C 3.72 -2.15 0.00", "C 3.51 2.03 0.00", "C -4.86 -0.01 0.00", "C -3.63 -0.74 0.00", "C -2.44 -4.20 0.00", "C -3.72 -2.15 0.00", "C -2.46 -2.77 0.00", "C -2.29 -0.27 0.00", "C -3.51 2.03 0.00", "C -2.13 1.23 0.00", "C 0.00 -4.05 0.00", "C -1.38 -1.85 0.00", "C 0.00 -2.46 0.00"]}, "run_times": ["r²SCAN+rVV10 relaxations of the perfect sheet's unit in VASP, at eight lattice constants (2 atoms): 292 s on 8 vCPUs (AMD EPYC).", "r²SCAN+rVV10 relaxation in VASP, with any trials of other spin states, 4 runs (68 to 69 atoms): 4,294 to 10,084 s each on 16 vCPUs (AMD EPYC, Intel Xeon).", "a search for resting places and paths, by the learned potential PET-MAD-S 1.6 (69 atoms): 146 s on 8 vCPUs (Intel Xeon).", "r²SCAN+rVV10 relaxation of one image across its path, in VASP, 12 runs (69 atoms): 530 to 1,120 s each on 16 vCPUs (AMD EPYC, Intel Xeon).", "r²SCAN+rVV10 search for a saddle in VASP, with the guest's vibrations and any trials of other spin states there (69 atoms): 6,754 s on 16 vCPUs (Intel Xeon).", "single points in VASP, with any trials of other spin states, by r²SCAN+rVV10, rev-vdW-DF2, RPBE+D3(0), 3 runs (68 to 69 atoms): 9,181 to 17,017 s each on 16 vCPUs (AMD EPYC).", "single points in VASP, with any trials of other spin states, by r²SCAN+rVV10, HSE06+D3(BJ), 3 runs (68 to 69 atoms): 8,887 to 15,809 s each on 32 vCPUs (AMD EPYC, Intel Xeon).", "single points in VASP, with any trials of other spin states, by r²SCAN+rVV10 (68 atoms): 4,096 s on 16 vCPUs (AMD EPYC).", "single points in VASP, with any trials of other spin states, by r²SCAN+rVV10, rev-vdW-DF2, RPBE+D3(0) (1 atoms): 257 s on 8 vCPUs (AMD EPYC).", "single points in VASP, with any trials of other spin states, by r²SCAN+rVV10, HSE06+D3(BJ) (1 atoms): 100 s on 8 vCPUs (AMD EPYC).", "single points in VASP, with any trials of other spin states, by r²SCAN+rVV10 (1 atoms): 58 s on 8 vCPUs (AMD EPYC)."]}